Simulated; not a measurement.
{"title": "Diffusion of Zn through Hf, as an interstitial", "series": ["Guests in Hf, between the sites", "Zn in elemental metals, between the sites"], "method": "Plane-wave PAW DFT in our DFT code, in a neutral periodic cell of the ideal crystal, of fixed size, at 0 K, with no zero-point energy or spin–orbit coupling. The learned potential PET-MAD-S 1.6 proposed starting structures, and gives none of the values. r²SCAN relaxed them with quicker settings: a 2×2×2 k-mesh, a smearing of 0.2 eV, coarser grids, larger cores for a host's late metals, and plane waves that fade out around 390 eV. r²SCAN's energies are single points at those structures, on a 5×5×5 mesh (interpolated from a coarser one) with that cutoff at 390 eV and a search for lower electronic and magnetic states, and are extrapolated from a smearing of 0.1 eV to none. PBEsol, RPBE and optB86b-vdW gave single points on the coarse mesh, with spin only where r²SCAN has moments and with those structures stretched to each one's own lattice, and take r²SCAN's correction for the mesh. As a second code, VASP repeated r²SCAN's single points on the coarse mesh, at 600 eV and with its own PAW datasets, and takes the same correction. It's left out where its run seems to have lost the guest's moment, or didn't converge.", "search": "The potential found 4 forms and tried 30 paths between them. r²SCAN then made 17 relaxations, screened the saddles that could matter by single points, and made 29 climbing-image elastic bands, from bent starts. No saddle's vibrations were calculated. The search lets the guest push out a host atom that stays near, but adds no other defect to the ideal crystal. This is diffusion through the perfect lattice, while in a real film grain boundaries are often much faster.", "definitions": "The migration barrier is the highest saddle of the lowest path found on which the guest can travel without end, over the defect's lowest form. The highest saddle over the guest's own element is the solution energy plus the barrier. The guest comes from hexagonal close-packed Zn. A relaxation volume is by how much the defect would swell the crystal at a fixed shape (which the bulk modulus also assumes), and directions are on the conventional cell's three axes.", "known_errors": "Against measurements, the main method's activation energies, by the lower of both routes, were 24% off on average (0.28 eV, and at worst 56% too low, for Ni in Zr) for 5 fast diffusers in Ti and Zr. Differences between guests in one host were off by 0.26 eV, which is 26% of their mean size, and 6 of the 6 over 0.3 eV had the right sign. That misses our mark for the values. The barrier wasn't checked apart from the other terms. In tests, a final mesh 1.6 times as dense moved 9 barriers by 0.01 eV on average (0.4% of their size, and 0.03 eV at most), and 21 vacancies' formation energies by 0.03 eV on average (1.4% of their size, and 0.13 eV at most). Cells of twice the size moved 14 barriers by 0.09 eV on average (3.0% of their size, and 0.39 eV at most), and 12 vacancies' formation energies by 0.07 eV on average (2.3% of their size, and 0.29 eV at most). VASP in our DFT code's place moved 7 barriers by 0.01 eV on average (0.3% of their size, and 0.02 eV at most), and 4 vacancies' formation energies by 0.01 eV on average (0.3% of their size, and 0.02 eV at most). The search can miss a lower path or form. Of 53 routes that a test searched again, twice as hard and with other potentials, 4 ended with a saddle or a resting form over 0.1 eV lower, and 2 with one that much higher, by up to 23% of the barrier. ", "host": {"name": "Hf", "structure": "hexagonal close-packed", "space_group": "P6_3/mmc (194)", "r²SCAN lattice constants, Å": [3.199, 3.199, 5.047], "r²SCAN bulk modulus, GPa": 110, "supercell": "96 sites, at least 12.79 Å from their images"}, "values": {"migration barrier, eV": {"r²SCAN": 0.56, "PBEsol": 0.48, "RPBE": 0.59, "optB86b-vdW": 0.51, "r²SCAN in VASP": 0.56}, "solution energy, eV": {"r²SCAN": 2.42, "PBEsol": 2.47, "RPBE": 2.46, "optB86b-vdW": 2.48, "r²SCAN in VASP": 2.36}, "highest saddle over the guest's own element, eV": {"r²SCAN": 2.98, "PBEsol": 2.95, "RPBE": 3.05, "optB86b-vdW": 2.98, "r²SCAN in VASP": 2.92}, "highest saddle over the guest on a host's site, eV": {"r²SCAN": 2.93, "PBEsol": 2.95, "RPBE": 3.01, "optB86b-vdW": 2.99, "r²SCAN in VASP": 2.86}, "directions": "That barrier is for travel in all three dimensions.", "agreement": "r²SCAN, PBEsol, RPBE and optB86b-vdW put the migration barrier from 0.48 to 0.59 eV, a spread of 20% of r²SCAN's value."}, "rates": {"about": "Each is log₁₀ of a rate in s⁻¹, as ν exp(−E/kT) with that functional's energy. ν is 1.8 THz, the frequency in a sine-shaped well of the limiting hop's r²SCAN height, length and mass. That leaves out the entropy and the number of equivalent hops, which can add two or more decades, and an error of 0.1 eV is 0.75 decades at 400 °C.", "one interstitial's passages over the highest saddle": {"100 °C": {"r²SCAN": 4.8, "PBEsol": 5.8, "RPBE": 4.2, "optB86b-vdW": 5.4}, "400 °C": {"r²SCAN": 8.1, "PBEsol": 8.7, "RPBE": 7.8, "optB86b-vdW": 8.5}, "800 °C": {"r²SCAN": 9.7, "PBEsol": 10.0, "RPBE": 9.5, "optB86b-vdW": 9.9}}}, "the lowest form, in r²SCAN": {"form": "The guest lies off the sites, 1.89 Å from the nearest.", "guest's nearest atoms' distances, Å": {"Hf": [2.46, 2.46, 2.57, 2.57, 2.71, 2.71]}, "guest's moment, μB": 0.0, "relaxation volume, Å³": 20.8, "atoms around the guest (x y z from it, Å)": "Hf -1.72 -0.50 -1.68; Hf 0.42 -1.74 1.68; Hf -1.39 1.59 1.45; Hf 2.08 -0.41 -1.45; Hf 1.89 1.43 1.32; Hf 0.30 2.35 -1.32; Hf -2.76 -1.32 1.14; Hf 0.24 -3.05 -1.14"}, "the highest saddle, in r²SCAN": {"on a hop in which": "the guest moves 2.32 Å and an atom of Hf moves 1.55 Å", "guest's nearest atoms' distances, Å": {"Hf": [2.45, 2.51, 2.55, 2.82, 2.86, 2.88, 3.08]}, "guest's moment, μB": 0.0, "relaxation volume, Å³": 18.8, "atoms around the guest (x y z from it, Å)": "Hf 0.68 -2.22 0.79; Hf -1.17 2.11 0.68; Hf 0.74 1.05 -2.21; Hf -2.60 -0.87 0.63; Hf 2.16 1.82 0.49; Hf -1.02 -1.85 -1.95; Hf 0.56 0.80 2.92; Hf -2.57 0.95 -1.93; Hf 2.20 -1.78 -1.92"}, "path": {"about": "Energies here are r²SCAN's with the quicker settings, over form A, which is the lowest with the final ones. These hops can be repeated without end, and each round advances the guest by 2.52 Å along [0 0 1] on average.", "forms": {"A": {"energy, eV": 0.0, "form": "The guest lies off the sites, 1.89 Å from the nearest."}, "B": {"energy, eV": 0.38, "form": "The guest lies off the sites, 0.83 Å from the nearest. Empty or shared site: Hf (0.8 Å from the guest). An atom of Hf lies off the sites, 2.44 Å from the guest."}}, "hops": [{"from": "A", "to": "B", "in which": "the guest moves 2.32 Å and an atom of Hf moves 1.55 Å", "top, eV": 0.53}, {"from": "B", "to": "A", "in which": "the guest moves 2.32 Å and an atom of Hf moves 1.55 Å", "top, eV": 0.53}]}, "run_times": ["r²SCAN relaxation of the perfect supercell, in our DFT code (96 atoms): 105 s on 16 vCPUs (AMD EPYC).", "r²SCAN single points at the full cutoff, on the fine mesh with a search for lower electronic states, and on the coarse mesh, in our DFT code (96 atoms): 1,167 s on 32 vCPUs (AMD EPYC).", "single points in PBEsol, RPBE, optB86b-vdW, in our DFT code (96 atoms): 333 s on 8 vCPUs (AMD EPYC).", "relaxations of a reference crystal or molecule in each functional, in our DFT code, 4 runs (2 atoms): 5 to 14 s each on 8 vCPUs (AMD EPYC).", "a search for forms and paths with the learned potential PET-MAD-S 1.6, which only proposes structures (97 atoms): 447 s on 8 vCPUs (AMD EPYC).", "a stretch of the search for the lowest path, which is many r²SCAN relaxations and elastic bands, in our DFT code (97 atoms): 1,453 s on one H100.", "r²SCAN single points at the full cutoff, on the fine mesh with a search for lower electronic states, and on the coarse mesh, in our DFT code, 3 runs (97 atoms): 47 to 56 s each on one H100.", "single points in PBEsol, RPBE, optB86b-vdW, in our DFT code (97 atoms): 26 s on one H100."]}